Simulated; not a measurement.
{"formula": "LiSr2Ge3", "space_group": "Fmmm", "property": "plasma frequency and Fermi velocity", "method": {"name": "r²SCAN", "program": "The DFT code and BoltzTraP2 26.3.1", "known_error": "In our tests on 28 metals, its plasma frequencies missed the measured ones by 13% in the median and were mostly too high, most of all in the magnets Fe and FeSn, at 1.7 and 2.6 times the measured."}, "notes": ["BoltzTraP2 interpolated the bands from 129 irreducible k-points. The sums over the Fermi surface are at 300 K, without spin–orbit coupling. The plasma frequency is Drude's, unscreened. All electrons are taken to have one mean free path λ, which isn't calculated. Correlations that make electrons heavier are left out."], "caution": "Some of these results are doubtful; see the notes after them.", "values": {"plasma_frequency_eV": 1.32, "rms_fermi_velocity_1e5_m_per_s": 3.05, "resistivity_times_mean_free_path_1e-16_ohm_m2": 92.5, "lowest_plasma_frequency_eV": 1.12, "highest_plasma_frequency_eV": 1.63, "resistivity_times_mean_free_path_along_best_axis_1e-16_ohm_m2": 61.1, "resistivity_times_mean_free_path_along_worst_axis_1e-16_ohm_m2": 157}, "structure": {"cell": {"a": 8.697, "b": 9.205, "c": 14.97}, "sites": [["Li", "8i", 0, 0, 0.1659], ["Sr", "8f", 0.25, 0.25, 0.25], ["Sr", "8h", 0, 0.2588, 0], ["Ge", "8i", 0, 0, 0.3341], ["Ge", "16n", 0.2497, 0, 0.0827]], "relaxed_in": "r²SCAN", "starting_structure": "a calculated one from the Materials Project"}, "ground_state": {"method": "r²SCAN", "program": "dft", "energy_above_hull_meV_per_atom": 0, "magnetic_order": "none"}, "notes_on_the_results": {"notes": ["The plasma frequency is 1.63 eV along a, 1.13 along b and 1.12 along c, with a root mean square of 1.32. On their own k-mesh, these sums have 0.18 states per eV and atom at the Fermi level.", "The resistivity times λ is 61.1 × 10⁻¹⁶ Ω m² along a, 103 along c and 157 along b, with a harmonic mean of 92.5.", "In this method it has few carriers, whose number rests on a slight overlap of the bands, so these figures are only rough."]}, "run_times": {"this_property": ["r²SCAN single point with band energies, 3 runs (12 atoms, 189 k-points): from 11 s (bands at 54 k-points) to 23 s (bands at 320 k-points) on 16 vCPUs (AMD EPYC), summing to 50 s.", "BoltzTraP2, band interpolation and Boltzmann transport, 2 runs (12 atoms): 2 s (4 bands, 54 irreducible k-points) and 2 s (5 bands, 129 irreducible k-points) on 4 vCPUs (AMD EPYC).", "Together these used 14 vCPU-minutes."]}}